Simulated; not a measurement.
{"material": "amorphous SiO₂/largely crystalline HfO₂ with an oxide layer of 75% P and 25% Po", "family": "dipole layers between amorphous silica and largely crystalline hafnia", "design": {"dopant": "P", "codopant": "Po", "share": 25}, "added_cations_1e14_per_cm2": {"P": 5.44, "Po": 1.81}, "method": "Learned potentials made this structure. NEP89 quenched the two films, and PET-MAD relaxed them, and then, with every mass set to 25 u, melted the middle of the stack at 5000 K, held it at 3200 K for 4.5 ps, cooled it to 1400 K in 9 ps and then to 100 K, and relaxed it. r²SCAN at 500 eV (PAW, Γ point, dipole correction) then relaxed it for up to 12 steps, towards 0.12 eV/Å. Atoms tagged 0 stayed where the potentials put them, and those tagged 2 moved as one body. The undoped stacks' and crystalline oxides' values were calculated beforehand in the DFT code, with the same PAW files. A threshold shift is the vacuum step of a blank, which is the same stack with a layer of HfO₂, less this stack's. In trials with P alone, no chain of bonds joined the silica to the hafnia in 3 of 16 cells. The shift of such a cell is that of two separate faces with the oxide between them, and not of a bonded gate stack.", "check_against_measurements": "This method missed its check: for six elements, differences between mean shifts were 0.32 V off, where 0.25 was allowed and predicting no change gives 0.44. That supports a large change's direction, and not its size. The other quantities are unchecked. No measured shift was compared for P. No measured shift was compared for Po.", "limits": "There is no silicon channel, gate metal or fixed charge, and the layer was put at the interface by hand. The potentials have no explicit long-range electrostatics. PET-MAD's energies favour large dipoles more than r²SCAN's do, so it probably exaggerates differences between layers. The slab's free faces can set its gap. The melt's height is fixed by an assumed volume for each oxide, which the added thickness mostly repeats.", "note": "This is one small glass. Its step scatters from glass to glass by 0.6 to 1.2 V, depending on the layer, so only the mean of many is a prediction. A state's shares are as the DFT code divides it among the atoms, and another division would give other shares.", "zero_of_the_shifts": "The blank only adds HfO₂ to HfO₂, which should shift nothing, yet its vacuum step lies 0.26 ± 0.05 V from that of the stack with no layer, for an unknown cause. So the zero of these shifts is unsure by about that much, and those from the blank were mostly more negative than the measured ones.", "threshold_shift_of_all_cells_V": {"mean": -1.216, "standard_error": 0.086, "cells": 121, "mean_from_the_stack_with_no_layer": -0.967}, "r2SCAN": {"vacuum_step_hafnia_less_silica_eV": -0.327, "slab_gap_eV": 3.375, "highest_filled_state_shares": {"O": 0.96, "Si": 0.0, "Hf": 0.04, "P": 0.0, "Po": 0.0}, "lowest_empty_state_shares": {"O": 0.44, "Si": 0.0, "Hf": 0.08, "P": 0.02, "Po": 0.47}, "threshold_shift_V": -0.964, "largest_force_left_eV_per_angstrom": 0.1, "dopants": {"P": {"effective_coordination_number": 3.98, "oxygen_bond_angstrom": 1.544, "share_of_its_oxygens_on_Si": 0.04, "share_of_its_oxygens_on_Hf": 0.83}, "Po": {"effective_coordination_number": 4.06, "oxygen_bond_angstrom": 2.101, "share_of_its_oxygens_on_Si": 0.12, "share_of_its_oxygens_on_Hf": 0.38}}, "Si_O_Si_bridges": 47, "oxygens_on_one_Si": 2, "O_O_bonds": 0}, "structure_from_the_learned_potentials": {"cell_angstrom": [10.5, 10.5, 30.0], "elements": "O Si O Si O O O Si Si Si Si O O O O O O O Si O O O O O O O O Si Si O O O Si Si Si Si O O O O O Si O Si Si O O Si O O O Si Si Si O O Si O O O O O O O O O O Si Si O O Si O O O Hf Hf O O O O Hf Hf O O Hf O O O Hf Hf O Hf O O O O O O Hf Hf Hf O Hf Hf O O O O O O O O O Hf Hf Hf O O O O Hf Hf O O O Hf O O Hf O Hf Hf O Hf O O O O Hf O O O O O O O P O O P O O Po P P O P O P O O O O O O Po O O O O", "tags": "000111001000100001110011001000101100001100001110000111111100111110111110122111221122221221111121112222111211111111122221222222111121212122122222111111111111111111111111111", "positions_angstrom": [[5.39, 8.342, 5.692], [2.246, 3.444, 5.775], [2.34, 6.485, 7.76], [2.257, 9.015, 11.416], [9.082, 5.198, 10.548], [6.094, 9.401, 12.688], [1.194, 2.421, 5.058], [0.856, 8.887, 6.274], [7.794, 4.421, 9.936], [4.861, 2.137, 6.39], [2.404, 6.354, 6.13], [0.125, 1.775, 7.383], [9.518, 9.615, 10.328], [1.341, 10.381, 5.836], [5.27, 7.155, 8.007], [6.27, 3.005, 6.402], [5.158, 4.375, 8.25], [3.22, 3.743, 9.743], [1.618, 1.402, 11.123], [5.62, 6.917, 12.195], [3.773, 2.955, 5.483], [7.704, 4.504, 8.286], [8.705, 10.03, 12.804], [3.975, 4.827, 11.932], [3.962, 6.274, 5.762], [1.108, 8.76, 7.871], [2.309, 8.098, 10.071], [6.443, 4.4, 7.255], [5.823, 9.786, 6.305], [7.312, 9.922, 5.716], [7.225, 0.346, 9.96], [1.628, 7.661, 5.535], [5.531, 5.301, 11.973], [6.841, 1.742, 10.668], [0.986, 2.712, 8.363], [5.941, 8.342, 8.863], [6.418, 5.698, 6.263], [5.719, 9.681, 7.934], [2.562, 0.088, 11.154], [0.762, 8.963, 12.117], [4.353, 1.982, 7.941], [0.433, 1.247, 5.879], [5.031, 0.62, 5.832], [8.786, 10.09, 6.269], [10.018, 10.012, 11.821], [5.177, 8.582, 10.266], [3.533, 8.545, 12.318], [1.553, 7.498, 8.773], [9.752, 8.802, 6.006], [9.444, 0.815, 5.417], [1.853, 4.984, 5.44], [2.704, 4.087, 11.236], [0.118, 5.176, 10.015], [5.092, 8.411, 11.87], [0.187, 0.999, 11.798], [2.283, 2.664, 11.905], [7.172, 0.062, 13.082], [5.416, 2.377, 10.224], [0.121, 3.906, 9.01], [8.699, 10.322, 7.884], [7.536, 8.317, 9.173], [6.429, 4.992, 10.65], [6.291, 4.754, 13.308], [0.309, 6.614, 9.313], [1.456, 1.747, 9.558], [2.088, 3.343, 7.374], [1.342, 4.992, 11.106], [8.271, 9.782, 9.324], [4.536, 3.118, 9.066], [7.958, 2.855, 10.333], [6.827, 1.407, 12.254], [5.295, 6.881, 6.405], [6.385, 9.099, 19.339], [7.739, 0.432, 24.938], [7.411, 9.182, 23.125], [4.919, 5.692, 20.759], [6.903, 0.561, 19.015], [3.425, 6.793, 17.108], [10.18, 0.437, 24.887], [4.882, 9.188, 22.928], [10.47, 2.411, 16.278], [0.134, 5.965, 15.029], [1.049, 3.932, 23.413], [2.488, 3.931, 24.94], [4.929, 7.436, 24.887], [8.885, 5.682, 24.513], [1.054, 4.064, 21.205], [7.739, 3.932, 24.942], [2.162, 2.182, 23.126], [10.307, 1.087, 17.742], [7.576, 7.395, 19.755], [2.219, 1.996, 15.249], [10.488, 5.717, 20.8], [1.069, 4.15, 14.83], [2.489, 0.431, 24.94], [5.911, 2.333, 19.003], [0.93, 9.063, 19.352], [3.199, 2.198, 19.559], [7.411, 2.183, 23.126], [3.634, 5.681, 24.515], [3.634, 9.18, 24.513], [6.299, 3.933, 23.415], [1.876, 0.396, 17.529], [1.855, 3.784, 19.289], [2.42, 7.624, 18.663], [2.161, 9.182, 23.125], [3.527, 8.734, 15.573], [6.129, 7.45, 21.281], [0.66, 7.679, 21.291], [1.463, 6.017, 19.323], [0.785, 1.931, 19.239], [5.829, 3.91, 21.326], [1.948, 3.657, 17.171], [1.009, 9.778, 15.188], [4.806, 2.21, 20.792], [1.048, 0.432, 23.414], [8.885, 2.182, 24.515], [10.18, 3.937, 24.884], [10.134, 2.189, 22.929], [8.608, 6.18, 20.822], [7.74, 7.432, 24.939], [1.049, 7.432, 23.412], [8.884, 9.182, 24.514], [2.489, 7.43, 24.938], [10.133, 9.191, 22.928], [10.132, 5.691, 22.928], [4.76, 9.132, 20.684], [3.601, 0.311, 21.143], [8.703, 1.088, 18.836], [2.762, 0.1, 15.822], [2.161, 5.681, 23.125], [2.224, 0.412, 19.665], [6.298, 7.432, 23.414], [3.671, 4.555, 19.793], [6.298, 0.431, 23.413], [6.167, 5.878, 19.127], [7.412, 5.681, 23.127], [10.18, 7.437, 24.884], [3.689, 7.366, 20.392], [3.634, 2.181, 24.515], [4.884, 2.188, 22.931], [4.929, 3.936, 24.886], [4.93, 0.434, 24.886], [4.882, 5.691, 22.93], [9.754, 9.769, 16.959], [3.54, 9.431, 18.996], [9.911, 5.142, 16.676], [1.332, 3.074, 15.878], [6.479, 0.241, 17.053], [6.111, 0.589, 21.003], [3.424, 7.182, 15.581], [1.088, 8.032, 17.044], [9.126, 8.91, 20.338], [5.998, 4.187, 17.613], [6.117, 1.061, 15.818], [0.096, 9.05, 20.702], [8.97, 5.714, 14.016], [9.124, 5.093, 17.976], [7.026, 0.471, 14.661], [0.182, 8.868, 16.135], [4.66, 0.819, 15.45], [9.872, 7.881, 15.289], [8.001, 3.989, 18.005], [0.719, 10.414, 21.192], [6.949, 5.393, 16.177], [4.623, 6.556, 14.905], [7.013, 6.32, 14.435], [8.641, 6.522, 18.21], [6.424, 2.542, 16.029], [2.097, 6.728, 14.917], [10.029, 4.522, 19.078]]}, "structure_after_r2SCAN": {"cell_angstrom": [10.5, 10.5, 30.0], "elements": "O Si O Si O O O Si Si Si Si O O O O O O O Si O O O O O O O O Si Si O O O Si Si Si Si O O O O O Si O Si Si O O Si O O O Si Si Si O O Si O O O O O O O O O O Si Si O O Si O O O Hf Hf O O O O Hf Hf O O Hf O O O Hf Hf O Hf O O O O O O Hf Hf Hf O Hf Hf O O O O O O O O O Hf Hf Hf O O O O Hf Hf O O O Hf O O Hf O Hf Hf O Hf O O O O Hf O O O O O O O P O O P O O Po P P O P O P O O O O O O Po O O O O", "tags": "000111001000100001110011001000101100001100001110000111111100111110111110122111221122221221111121112222111211111111122221222222111121212122122222111111111111111111111111111", "positions_angstrom": [[5.39, 8.342, 5.692], [2.246, 3.444, 5.775], [2.34, 6.485, 7.76], [2.319, 8.985, 11.387], [9.081, 5.193, 10.549], [6.147, 9.306, 12.631], [1.194, 2.421, 5.058], [0.856, 8.887, 6.274], [7.789, 4.418, 9.938], [4.861, 2.137, 6.39], [2.404, 6.354, 6.13], [0.125, 1.775, 7.383], [9.586, 9.573, 10.257], [1.341, 10.381, 5.836], [5.27, 7.155, 8.007], [6.27, 3.005, 6.402], [5.158, 4.375, 8.25], [3.233, 3.72, 9.736], [1.653, 1.365, 11.1], [5.623, 6.82, 12.277], [3.773, 2.955, 5.483], [7.704, 4.504, 8.286], [8.769, 9.908, 12.715], [3.991, 4.776, 11.926], [3.962, 6.274, 5.762], [1.108, 8.76, 7.871], [2.366, 8.074, 10.041], [6.443, 4.4, 7.255], [5.823, 9.786, 6.305], [7.312, 9.922, 5.716], [7.265, 0.333, 9.971], [1.628, 7.661, 5.535], [5.557, 5.225, 11.974], [6.864, 1.715, 10.705], [0.986, 2.712, 8.363], [5.941, 8.342, 8.863], [6.418, 5.698, 6.263], [5.719, 9.681, 7.934], [2.611, 0.058, 11.11], [0.824, 8.912, 12.068], [4.353, 1.982, 7.941], [0.433, 1.247, 5.879], [5.031, 0.62, 5.832], [8.786, 10.09, 6.269], [10.081, 9.944, 11.758], [5.192, 8.489, 10.277], [3.568, 8.505, 12.317], [1.553, 7.498, 8.773], [9.752, 8.802, 6.006], [9.444, 0.815, 5.417], [1.853, 4.984, 5.44], [2.721, 4.051, 11.232], [0.122, 5.165, 10.028], [5.13, 8.302, 11.882], [0.228, 0.939, 11.765], [2.31, 2.622, 11.891], [7.249, -0.077, 13.032], [5.438, 2.349, 10.233], [0.121, 3.906, 9.01], [8.699, 10.322, 7.884], [7.539, 8.315, 9.158], [6.411, 5.011, 10.593], [6.403, 4.486, 13.145], [0.326, 6.608, 9.336], [1.471, 1.739, 9.545], [2.088, 3.343, 7.374], [1.345, 4.948, 11.118], [8.294, 9.764, 9.319], [4.56, 3.106, 9.075], [7.953, 2.858, 10.365], [6.878, 1.311, 12.278], [5.295, 6.881, 6.405], [6.687, 8.307, 19.315], [8.075, -0.394, 24.959], [7.747, 8.356, 23.146], [5.19, 4.906, 20.771], [7.224, -0.228, 19.035], [3.689, 6.026, 17.129], [10.516, -0.39, 24.908], [5.218, 8.362, 22.95], [10.698, 1.579, 16.316], [0.276, 5.131, 15.042], [1.385, 3.106, 23.434], [2.824, 3.104, 24.961], [5.266, 6.61, 24.908], [9.221, 4.856, 24.534], [1.438, 3.274, 21.191], [8.075, 3.106, 24.963], [2.498, 1.356, 23.147], [10.584, 0.289, 17.813], [7.905, 6.631, 19.801], [2.403, 1.181, 15.192], [10.805, 4.907, 20.825], [1.215, 3.321, 14.819], [2.825, -0.395, 24.961], [6.188, 1.514, 19.046], [1.225, 8.3, 19.433], [3.495, 1.458, 19.698], [7.747, 1.357, 23.147], [3.97, 4.855, 24.536], [3.97, 8.354, 24.534], [6.635, 3.107, 23.436], [2.172, -0.404, 17.562], [2.196, 3.018, 19.274], [2.697, 6.848, 18.715], [2.497, 8.356, 23.146], [3.694, 7.94, 15.549], [6.435, 6.647, 21.294], [0.982, 6.87, 21.316], [1.748, 5.213, 19.333], [1.113, 1.148, 19.248], [6.061, 3.104, 21.328], [2.207, 2.838, 17.13], [1.172, 8.98, 15.239], [5.149, 1.346, 20.852], [1.384, -0.394, 23.435], [9.221, 1.356, 24.536], [10.516, 3.111, 24.905], [10.47, 1.363, 22.95], [8.939, 5.417, 20.849], [8.076, 6.606, 24.96], [1.385, 6.606, 23.433], [9.22, 8.356, 24.535], [2.825, 6.604, 24.959], [10.469, 8.365, 22.949], [10.469, 4.864, 22.949], [5.082, 8.323, 20.703], [3.933, -0.507, 21.173], [9.02, 0.317, 18.952], [2.947, -0.695, 15.822], [2.497, 4.854, 23.146], [2.536, -0.364, 19.719], [6.635, 6.606, 23.435], [4.059, 3.873, 19.519], [6.634, -0.395, 23.434], [6.485, 5.116, 19.202], [7.748, 4.855, 23.148], [10.516, 6.611, 24.905], [3.967, 6.576, 20.451], [3.97, 1.355, 24.536], [5.22, 1.361, 22.952], [5.265, 3.11, 24.907], [5.266, -0.393, 24.907], [5.219, 4.864, 22.951], [9.986, 8.964, 17.064], [3.834, 8.634, 19.032], [10.149, 4.318, 16.712], [1.537, 2.258, 15.865], [6.87, -0.371, 17.024], [6.453, -0.26, 21.038], [3.601, 6.393, 15.604], [1.37, 7.288, 17.127], [9.434, 8.142, 20.412], [6.19, 3.474, 17.778], [6.281, 0.452, 15.882], [0.4, 8.268, 20.805], [9.042, 4.979, 14.135], [9.369, 4.287, 18.022], [7.194, 0.146, 14.636], [0.408, 8.063, 16.231], [4.874, -0.028, 15.566], [10.082, 7.046, 15.434], [8.226, 3.228, 18.0], [1.049, 9.64, 21.258], [6.999, 4.66, 16.223], [4.781, 5.798, 14.866], [7.141, 5.705, 14.59], [8.904, 5.729, 18.23], [6.337, 1.945, 16.136], [2.26, 5.898, 15.001], [10.291, 3.723, 19.112]]}, "run_times": ["melt and quench of 2 cells with the learned potential PET-MAD, 64 runs (171 atoms): 2,550 to 6,141 s each on 4 vCPUs (AMD EPYC, Intel Xeon).", "r²SCAN relaxation, 126 runs (171 atoms): 370 to 3,231 s each on 16 vCPUs (AMD EPYC, Intel Xeon).", "HSE06 single point, 4 runs (171 atoms): 713 to 1,000 s each on 16 vCPUs (AMD EPYC)."]}